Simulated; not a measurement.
{"formula": "V3W2Mo", "space_group": "Cmmm", "property": "relaxed structure and formation energy", "method": {"name": "r²SCAN", "program": "dft", "known_error": "On alloys and other crystals with few anions or none in our tests, it missed measured formation enthalpies by 0.05 eV per atom and volumes by 1.5% on average. Its competing phases and elements may have used any of our builds. Put on one zero, their energies agreed within 0.13 meV per atom in nine of ten, but about one magnetic run in fifty ended in another state."}, "notes": ["A learned potential took the relaxation's first steps, and DFT finished it. No distortion of lower symmetry was looked for, except any that an order of spins or orbitals brings, so the crystal may be unstable against one.", "The values with spin–orbit coupling rest on a further run, with no atom moved. All the others leave it out.", "The hull is built from a list of measured and predicted phases of these elements, in the same method. Most of those were relaxed by a learned potential and then loosely by DFT, which in a few left the potential's cell as it was.", "In our tests the cohesive energies of 22 transition metals missed by 0.4 eV per atom on average, and a compound carries its elements' errors in proportion.", "The states at the Fermi level are averaged over about 0.1 eV.", "A label such as V1 counts that element's sites, in the structure's order.", "The formation energy is relative to bcc V, bcc W and bcc Mo.", "Our list of phases has no other structure of this formula, so none was compared."], "structure": {"cell": {"a": 4.441, "b": 9.246, "c": 8.495}, "sites": [["V", "4k", 0, 0, 0.253], ["V", "8n", 0, 0.3332, 0.2503], ["W", "2b", 0.5, 0, 0], ["W", "2c", 0.5, 0, 0.5], ["W", "4i", 0, 0.1665, 0], ["Mo", "4j", 0, 0.1674, 0.5]], "relaxed_in": "r²SCAN", "before_relaxation": {"source": "a calculated one from the Alexandria database", "space_group": "Cmmm", "cell": {"a": 4.45, "b": 9.294, "c": 8.581}, "sites": [["V", "4k", 0, 0, 0.2526], ["V", "8n", 0, 0.3332, 0.2504], ["W", "2b", 0.5, 0, 0], ["W", "2c", 0.5, 0, 0.5], ["W", "4i", 0, 0.1665, 0], ["Mo", "4j", 0, 0.1673, 0.5]]}}, "values": {"formation_energy_eV_per_atom": -0.082, "energy_above_hull_meV_per_atom": 22, "cohesive_energy_eV_per_atom": 6.01, "band_gap_eV": 0.0, "states_at_fermi_level_per_eV_per_atom": 0.89, "unenhanced_sommerfeld_coefficient_mJ_per_K2_per_mol_of_atoms": 2.09, "density_g_per_cm3": 11.74, "volume_Å3_per_atom": 14.53, "magnetic_order": "none", "formation_energy_with_spin_orbit_eV_per_atom": -0.074, "band_gap_with_spin_orbit_eV": 0.0, "states_at_fermi_level_with_spin_orbit_per_eV_per_atom": 0.91, "dimensions_of_bonding": 3, "is_polar": false, "nearest_neighbours_Å": {"V–Mo": 2.61, "V–W": 2.62}, "neighbours": {"V1": "2 Mo at 2.61 Å, 6 W (2 at 2.64, 2 at 3.06 and 2 at 3.09 Å) and 6 V (4 at 2.70 and 2 at 3.08 Å)", "V2": "3 Mo (1 at 2.62 and 2 at 3.07 Å), 5 W (1 at 2.62, 2 at 2.63 and 2 at 3.07 Å) and 6 V (4 at 2.70 and 2 at 3.08 Å)", "W1": "8 V (4 at 2.63 and 4 at 3.09 Å) and 6 W (4 at 2.70 and 2 at 3.08 Å)", "W2": "8 V (4 at 2.62 and 4 at 3.06 Å) and 6 Mo (4 at 2.71 and 2 at 3.08 Å)", "W3": "8 V (2 at 2.63, 2 at 2.64 and 4 at 3.07 Å) and 6 W (4 at 2.70 and 2 at 3.08 Å)", "Mo": "8 V (2 at 2.61, 2 at 2.62 and 4 at 3.07 Å), 3 Mo (2 at 2.70 and 1 at 3.09 Å) and 3 W (2 at 2.71 and 1 at 3.08 Å)"}, "lowest_mixture_of_other_formulas": [{"formula": "V4W5", "space_group": "C2/m", "share_of_atoms": 0.5, "formation_energy_eV_per_atom": -0.09, "structure_is_from": "OQMD"}, {"formula": "V3Mo2", "space_group": "R-3m", "share_of_atoms": 0.417, "formation_energy_eV_per_atom": -0.121, "structure_is_by_analogy": true}, {"formula": "VW2", "space_group": "I4/mmm", "share_of_atoms": 0.083, "formation_energy_eV_per_atom": -0.096, "structure_is_from": "OQMD"}], "energy_above_that_mixture_meV_per_atom": 22}, "notes_on_the_results": {"notes": ["The relaxed crystal is itself among the listed phases, one from Alexandria.", "No lower state came from starting with parallel or opposed spins. The first, coarse run had moments, which died in the relaxation."]}, "run_times": {"relaxation_and_ground_state": ["The learned potential PET-OMat, first guess at the structure, which DFT may not use (12 atoms): 8 s on 4 vCPUs (AMD EPYC).", "r²SCAN single point, 9 runs (12 atoms): from 15 s (240 k-points, light settings) to 62 s (240 k-points, spin-polarised, light settings) on 4 vCPUs, summing to 5.9 min.", "r²SCAN single point, 3 runs: from 9 s (12 atoms, 540 k-points) to 21 s (12 atoms, 240 k-points, spin-polarised, light settings) on 16 vCPUs (AMD EPYC), summing to 51 s.", "r²SCAN relaxation, 3 runs (12 atoms): from 18 s (540 k-points, 5 steps) to 34 s (240 k-points, spin-polarised, 6 steps) on 16 vCPUs (AMD EPYC), summing to 77 s.", "r²SCAN single point with band energies (12 atoms, 320 k-points, bands at 242 k-points): 20 s on 16 vCPUs (AMD EPYC).", "r²SCAN single point with density of states (12 atoms, 144 k-points, 1,152-point k-mesh for the density of states): 13 s on 16 vCPUs (AMD EPYC).", "r²SCAN+SOC single point with density of states (12 atoms, 144 k-points, 1,152-point k-mesh for the density of states): 40 s on 16 vCPUs (AMD EPYC).", "Together these used 78 vCPU-minutes."]}}